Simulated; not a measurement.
{"formula": "CdPa4O10", "space_group": "I4/m", "property": "Bader charges", "method": {"name": "r²SCAN, with Bader's analysis of the density", "program": "our DFT code", "known_error": "In our tests on over 100 crystals, our DFT code's and VASP's mean charges of an element differed by 0.01 e in the median, and by about 0.3 e at most, in perchlorates, where our DFT code's match a calculation with all the electrons."}, "notes": ["A Bader charge is not an oxidation state: in a salt it's usually smaller, and in an alloy it also counts how the atoms share the space.", "Our own script averages the atoms' charges, and gives any maximum of the density on a bond between two like atoms of a non-metal or metalloid to those atoms.", "Electrons between the atoms, as in an electride, count as an atom's unless the density has a maximum there.", "The values leave out spin–orbit coupling.", "The remaining notes are on the crystal's structure and ground state.", "Few compounds of Pa have been made, so a missing competing phase is likelier than usual.", "A partly filled 5f shell has several states in r²SCAN, and a calculation can end in one that is up to 0.1 eV per atom above the lowest, with another gap and another ranking of the magnetic orders.", "r²SCAN can give a metal moments that are too large, or that the real one lacks, and can choose the wrong order."], "caution": "The crystal's structure or ground state is in some doubt; see the notes after the results.", "values": {"mean_charges_e": {"Cd": 1.41, "Pa": 2.85, "O": -1.28}, "mean_basin_volumes_Å3": {"Cd": 13.7, "Pa": 15.6, "O": 12.3}}, "structure": {"cell": {"a": 8.569, "c": 5.421}, "sites": [["Cd", "2a", 0, 0, 0], ["Pa", "8h", 0.203, 0.3988, 0], ["O", "4d", 0, 0.5, 0.25], ["O", "16i", 0.1016, 0.2081, 0.2574]], "relaxed_in": "r²SCAN", "starting_structure": "a calculated one from the Alexandria database"}, "ground_state": {"method": "r²SCAN", "program": "our DFT code", "energy_above_hull_meV_per_atom": 36, "magnetic_order": "ferromagnetic"}, "notes_on_the_results": {"notes": ["The remaining notes are on the crystal's structure and ground state.", "The ground state's moments on protactinium are the spins alone, without the orbital moments that spin–orbit coupling brings. The real moments on protactinium, and their order, may be quite different, or they may vanish.", "r²SCAN puts the filled 5f levels of protactinium too high and the empty ones too low, which can close a gap, and then makes its magnetic order unreliable. Such salts are usually insulators, so the real crystal may well have a gap.", "Spin–orbit coupling takes the ground state's density of states at the Fermi level from 0.36 to 0.47 per eV per atom.", "Spin–orbit coupling takes the ground state's largest spin moment from 0.40 to 0.26 μB."]}, "run_times": {"this_property": ["Our DFT code, r²SCAN single point with Bader charges (15 atoms, 640 k-points, spin-polarised): 70 s on 16 vCPUs (Intel Xeon)."]}}